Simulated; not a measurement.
{"formula": "Y2MgPtO6", "space_group": "R3", "property": "relaxed structure and formation energy", "method": {"name": "r²SCAN", "program": "our DFT code", "known_error": "On oxides and halides in our tests, it missed measured formation enthalpies by 0.07 eV per atom and volumes by 1% on average. Its competing phases and elements may have used any of our builds. Put on one zero, their energies agreed within 0.13 meV per atom in nine of ten, but about one magnetic run in fifty ended in another state."}, "notes": ["A learned potential took the relaxation's first steps, and DFT finished it. No distortion of lower symmetry was looked for, except any that an order of spins or orbitals brings, so the crystal may be unstable against one.", "The values with spin–orbit coupling rest on a further run, with no atom moved. All the others leave it out. In our tests on six compounds, our DFT code and VASP differed by 0.01 eV per atom on average in the coupling's effect on the formation energy.", "The hull is built from a list of measured and predicted phases of these elements, in the same method. Most of those were relaxed by a learned potential and then loosely by DFT, which in a few left the potential's cell as it was.", "In our tests the cohesive energies of 22 transition metals missed by 0.4 eV per atom on average, and a compound carries its elements' errors in proportion.", "A label such as Y1 counts that element's sites, in the structure's order.", "In our tests on compounds of Rh, Ir, Pd, Pt or Au with oxygen or a halogen, the gap in r²SCAN was typically 30 to 50% narrower than HSE06's, which may itself be too wide."], "structure": {"cell": {"a": 5.499, "c": 13.657}, "sites": [["Y", "3a", 0, 0, 0], ["Y", "3a", 0, 0, 0.4965], ["Mg", "3a", 0, 0, 0.2251], ["Pt", "3a", 0, 0, 0.718], ["O", "9b", 0.0682, 0.3464, 0.7942], ["O", "9b", 0.0702, 0.7176, 0.2953]], "relaxed_in": "r²SCAN", "before_relaxation": {"source": "a calculated one from the Alexandria database", "space_group": "R3", "cell": {"a": 5.544, "c": 14.019}, "sites": [["Y", "3a", 0, 0, 0], ["Y", "3a", 0, 0, 0.4958], ["Mg", "3a", 0, 0, 0.2221], ["Pt", "3a", 0, 0, 0.7136], ["O", "9b", 0.0661, 0.3472, 0.7896], ["O", "9b", 0.0677, 0.7132, 0.2903]]}}, "values": {"formation_energy_eV_per_atom": -2.718, "energy_above_hull_meV_per_atom": 81, "cohesive_energy_eV_per_atom": 5.99, "band_gap_eV": 2.74, "gap_is_direct": true, "least_direct_gap_eV": 2.74, "density_g_per_cm3": 6.87, "volume_Å3_per_atom": 11.92, "magnetic_order": "none", "formation_energy_with_spin_orbit_eV_per_atom": -2.728, "band_gap_with_spin_orbit_eV": 2.72, "least_direct_gap_with_spin_orbit_eV": 2.72, "dimensions_of_bonding": 3, "is_polar": true, "nearest_neighbours_Å": {"Mg–O": 2.02, "Pt–O": 2.02, "Y–O": 2.23}, "neighbours": {"Y1": "6 O (3 at 2.23 and 3 at 2.39 Å)", "Y2": "6 O (3 at 2.23 and 3 at 2.42 Å)", "Mg": "6 O (3 at 2.02 and 3 at 2.11 Å) [MgO₆ octahedron, angles 84 to 99°]", "Pt": "6 O (3 at 2.02 and 3 at 2.03 Å) [PtO₆ octahedron, angles 87 to 96°]", "O1": "1 Pt at 2.03 Å, 1 Mg at 2.11 Å and 2 Y at 2.23 and 2.39 Å", "O2": "1 Pt at 2.02 Å, 1 Mg at 2.02 Å and 2 Y at 2.23 and 2.42 Å"}, "shortest_distances_of_other_pairs_Å": {"Y–Pt": 3.03, "Y–Mg": 3.07, "Mg–Pt": 3.85, "Y–Y": 3.88}, "lowest_mixture_of_other_formulas": [{"formula": "Y2Pt2O7", "space_group": "Fd-3m", "share_of_atoms": 0.55, "formation_energy_eV_per_atom": -2.247, "structure_is_from": "the Materials Project"}, {"formula": "Y2O3", "space_group": "Ia-3", "share_of_atoms": 0.25, "formation_energy_eV_per_atom": -3.871, "structure_is_from": "the Materials Project"}, {"formula": "MgO", "space_group": "Fm-3m", "share_of_atoms": 0.2, "formation_energy_eV_per_atom": -2.973, "structure_is_from": "the Materials Project"}], "energy_above_that_mixture_meV_per_atom": 81}, "notes_on_the_results": {"notes": ["Through its 6 O, Y1 shares a face with 1 Mg, edges with 3 Pt, and corners with 6 Y (Y–O–Y 114 to 116°) and 3 Mg. Through its 6 O, Y2 shares a face with 1 Pt, edges with 3 Mg, and corners with 6 Y (Y–O–Y 114 to 116°) and 3 Pt. Through its 6 O, Mg shares a face with 1 Y, edges with 3 Y, and corners with 3 Y and 6 Pt. Through its 6 O, Pt shares a face with 1 Y, edges with 3 Y, and corners with 3 Y and 6 Mg.", "The formation energy is relative to hcp Y (ferromagnetic in r²SCAN, unlike the real metal; the moments lower that metal by about 40 meV per Y atom), hcp Mg, fcc Pt and O₂ molecules.", "Another structure of this formula, one built by analogy with a form of Gd₂MgPtO₆, in space group P2_1/c, lies 60 meV per atom below the crystal. That structure has a formation energy of −2.778 eV per atom and 11.5 Å³ per atom, and is listed with 20 atoms in its primitive cell. On its own mesh of k-points, that structure's gap is 2.7 eV in r²SCAN.", "No moments survive from a start with parallel spins.", "The band gap is direct, at the zone-boundary point k = (0, 0.5, 1). Here k is in the reciprocal axes of the conventional cell."]}, "run_times": {"relaxation_and_ground_state": ["The learned potential PET-MAD, first guess at the structure, which DFT may not use (10 atoms): 15 s on 4 vCPUs (AMD EPYC).", "Our DFT code, r²SCAN single point, 3 runs (10 atoms): from 7 s (4×4×4 k-mesh) to 14 s (7×7×7 k-mesh) on 4 vCPUs (AMD EPYC), summing to 31 s.", "Our DFT code, r²SCAN relaxation (10 atoms, 4×4×4 k-mesh, 6 steps): 12 s on 4 vCPUs (AMD EPYC).", "Our DFT code, r²SCAN single point with band energies, 2 runs (10 atoms, 98 k-points): 7 s (bands at 9 k-points) and 14 s (bands at 89 k-points) on 4 vCPUs (AMD EPYC).", "Our DFT code, r²SCAN+SOC single point with band energies (10 atoms, 4×4×4 k-mesh, bands at 8 k-points): 15 s on 4 vCPUs (AMD EPYC).", "Together these used 6.3 vCPU-minutes."]}}